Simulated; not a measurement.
{"title": "Electromigration: the electrons' wind on Ta as it jumps into a vacancy of Ta2Si", "method": "Plane-wave PAW DFT, at 570 eV with a Fermi–Dirac smearing of 0.1 eV and no spin–orbit coupling, in a cell of 96 sites at the cold lattice. r²SCAN relaxed this named jump's ends, from shaken starts, and its path, by a nudged elastic band of five images that also tried three routes to the side, and searched its start and top for lower electronic states. Other routes through the crystal weren't searched here. On a spline through that band, and with no further relaxation, 9 images (half of them by symmetry) gave self-consistent Hamiltonians on 4×4×4 k-points, which the program projected on s, p and d orbitals on 2×2×2. The highest energy is that of a parabola through the top three. The wind is from our own script, and not from that program. It sets each Hamiltonian into the infinite crystal, solves for the scattered waves at the Fermi level (broadened by 0.06 eV) to all orders, fills them as a current would with one relaxation time for all, and sums their work on the atom and its yielding neighbours. Between images it interpolates the Hamiltonians by a cubic, and takes more points of that wherever the force peaks. PBEsol, RPBE and LAK take the same path, scaled to each one's own volume of the crystal, and start from the same spin state. This is a jump in the bulk, whereas atoms in a thin line mostly move along its boundaries and faces. LAK's energies aren't given.", "our tests": "From cells of 64 sites to ones of 108 or 125, r²SCAN's K changed by 1 to 11% for the own atoms of Al, Cu and Mo, by 9 µΩ·cm (over half of a value near zero) for Rh's, and by 40% for Ni in NiAl. From about 100 sites to twice as many, it changed by 7% for that jump and by 4% for one of Al in CuAl2. Twice as many images changed it by 2% or less for Mn in Cu and Nb in Al3Nb, by 3 and 12 µΩ·cm (17% and nearly all, of values near zero) for Ir in IrAl and Rh in RhSi, and by 6 to 48% for Co in Cu, Rh, Ir, W and Co2Si, whose electronic state seems to switch on the way. A band of 11 images changed it by at most 5% in five crooked jumps, and twice the broadening raised Mo's by 11%. On unrelaxed jumps in PBEsol, a rough second route through the program's own linear response gave the force at the top within about 15% in Cu and Al and 35% in Mo. The single relaxation time is untested, and matters most where electrons and holes nearly cancel.", "lab check": "This method missed its lab check. Against 14 firmly measured effective charges times resistivities, nearly all in noble or simple metals, the main method had the wrong sign in 1 (sodium, whose cold cell distorted), and erred by a factor of 1.7 on average, with a wrong sign counted as tenfold. Against 14 less certain ones it had the wrong sign in 4, and the factor was 3.3. In transition metals its sign was wrong in 3 of 4. Most measurements include the direct force, and laboratories differ severalfold. We found none for Ru, Mo, Rh, Ir, W or a compound.", "host": {"formula": "Ta2Si", "structure": "CuAl2 type", "space group": "I4/mcm (140)", "a, b and c in r²SCAN, Å": [6.166, 6.166, 5.052]}, "jump": {"sites": "from the Ta site to another", "length, Å": 2.85, "in units of a, b and c": [0.33, -0.33, 0.0], "its path, in r²SCAN": "With its copies this jump leads only among a few sites, so it carries no matter by itself."}, "result": {"about": "K is the current's work over the whole jump, divided by the jump's length, the charge e and the current density. It's negative where the atom is pushed along the electrons' flow, towards the anode, and K over the metal's resistivity is the wind's part of this jump's effective charge Z*. The field's direct force isn't in it. An element's measured Z* combines all the jumps that carry it through the crystal, and a solute's also has the flow of vacancies around it.", "the wind's coefficient K, in µΩ·cm, for a current along the jump": {"r²SCAN": 257, "PBEsol": 250, "RPBE": 236, "LAK": 258}, "K with the Fermi level 0.05 eV lower and higher, in r²SCAN": [294, 209], "direction": "As calculated, with the current along the jump, the wind pushes it against the electrons' flow in each method, and their range is 9% of their mean. K's real sign may be the opposite, since this method often had the wrong sign against the few, uncertain measurements in transition metals.", "the size of its mean force at 10 MA/cm², in r²SCAN, eV/µm": 0.26, "the highest energy over the start, with no current, eV": {"r²SCAN": 1.49, "PBEsol": 1.3, "RPBE": 1.35}, "rates": {"about": "The common logarithm of (kT/h) exp(−E/kT), per second, for this jump once the vacancy is there, with the highest energy as E. The prefactor is assumed, so it may be a power of ten or two off. In our tests, larger cells changed such barriers by up to 7%, or by up to about 2.5 powers of ten at 105 °C.", "105 °C": {"r²SCAN": -7.0, "PBEsol": -4.4, "RPBE": -5.1}, "400 °C": {"r²SCAN": 2.0, "PBEsol": 3.4, "RPBE": 3.0}}}, "along the path, in r²SCAN": {"the atom's progress along the jump at each image, Å": [0.17, 0.47, 0.78, 1.1, 1.42, 1.75, 2.07, 2.38, 2.68], "energy at each image, eV": [0.0, 0.29, 0.95, 1.4, 1.49, 1.4, 0.95, 0.29, 0.0], "K in each stretch between images, µΩ·cm": [11, 238, 563, 331, 330, 563, 238, 11], "its nearest atoms in r²SCAN, Å": {"at the start": ["4 Si at 2.67", "2 Ta at 3.01", "4 Ta at 3.16"], "at the top": ["4 Ta at 2.94", "2 Ta at 3.09", "8 Si at 3.24"]}, "the whole defect's resistivity, µΩ·cm per at.%": {"by our script, with Ziman's formula, along the jump": {"at the start": 71.9, "at the middle image": 80.6}}}, "series": ["The electrons' wind on the host atoms in conductors for wiring"], "structures, in r²SCAN": {"crystal": {"primitive vectors, Å": [[-3.0832, 3.0832, 2.5259], [3.0832, -3.0832, 2.5259], [3.0832, 3.0832, -2.5259]], "atoms, Å": ["Ta 2.0756 1.0075 0", "Ta 2.0756 -1.0075 2.5259", "Ta 1.0075 2.0756 2.5259", "Ta 1.0075 4.0907 0", "Si 0 0 3.7888", "Si 0 0 1.2629"], "supercell, in primitive vectors": [[0, 2, 2], [-2, 0, -2], [-1, -1, 2]]}, "the jump's two sites, Å": [[2.0756, 1.0075, 0.0], [4.0907, -1.0075, 0.0]], "the atom and its nearest at the start, from its first site": ["Ta 0.122 -0.121 0", "Si 1.017 2.051 1.259", "Si 1.014 2.053 -1.258", "Si -2.051 -1.017 -1.258", "Si -2.052 -1.014 1.258", "Ta -1.058 1.057 -2.502", "Ta -1.057 1.058 2.503", "Ta 2.007 -0.004 -2.534", "Ta 0.003 -2.007 2.534", "Ta 2.009 -0.004 2.538", "Ta 0.004 -2.008 -2.538", "Ta 3.116 1.129 -0.003", "Ta -1.13 -3.117 0.003", "Ta -1.058 3.07 0.002", "Ta -3.07 1.058 -0.002", "Si 1.018 -4.004 -1.23", "Si 4.004 -1.018 1.23", "Si 1.021 -4.005 1.23", "Si 4.005 -1.021 -1.23"], "the atom and its nearest at the top, from its first site": ["Ta 1.007 -1.008 0", "Ta -0.008 -2.024 2.566", "Ta 2.023 0.008 -2.566", "Ta 2.023 0.008 2.569", "Ta -0.008 -2.023 -2.569", "Ta -1.174 -3.189 0.002", "Ta 3.189 1.174 -0.003", "Si 1.012 1.99 1.226", "Si 1.003 -4.005 -1.226", "Si -1.99 -1.012 -1.226", "Si 4.005 -1.003 1.226", "Si -1.991 -1.009 1.226", "Si 1.008 1.991 -1.226", "Si 1.007 -4.006 1.226", "Si 4.006 -1.007 -1.226", "Ta 3.045 -3.047 -2.472", "Ta 3.047 -3.045 2.472", "Ta -1.032 1.03 -2.472", "Ta -1.03 1.031 2.472"]}, "run_times": ["r²SCAN relaxation of the perfect crystal (6 atoms): 27 s on 8 vCPUs (AMD EPYC).", "r²SCAN relaxations and nudged elastic band in the DFT code (95 atoms): 10,519 s on 16 vCPUs (Intel Xeon 6975P-C).", "r²SCAN single points along a jump, with their models in local orbitals, in the DFT code (95 atoms): 2,878 s on 16 vCPUs (Intel Xeon 6975P-C).", "PBEsol stresses of the perfect crystal, for its volume, in the DFT code (6 atoms): 37 s on 8 vCPUs (AMD EPYC).", "PBEsol single points along a jump, with their models in local orbitals, in the DFT code (95 atoms): 1,426 s on 16 vCPUs (AMD EPYC 9R45).", "RPBE stresses of the perfect crystal, for its volume, in the DFT code (6 atoms): 36 s on 8 vCPUs (AMD EPYC).", "RPBE single points along a jump, with their models in local orbitals, in the DFT code (95 atoms): 2,442 s on 16 vCPUs (Intel Xeon 6975P-C).", "LAK stresses of the perfect crystal, for its volume, in the DFT code (6 atoms): 70 s on 8 vCPUs (AMD EPYC).", "LAK single points along a jump, with their models in local orbitals, in the DFT code (95 atoms): 2,629 s on 16 vCPUs (Intel Xeon 6975P-C).", "r²SCAN residual resistivity in the DFT code (95 atoms): 329 s on 16 vCPUs (Intel Xeon 6975P-C)."]}